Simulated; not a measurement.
{"formula": "Pb2AuI7", "space_group": "P-1", "property": "dielectric response", "method": {"name": "r²SCAN perturbation theory for the field, and r²SCAN+rVV10 finite displacements for the vibrations, at 0 K", "program": "dft", "known_error": "In our tests of r²SCAN on salts of Pb or Bi, without spin–orbit coupling, the static permittivity was typically 17% from the measured one and up to 68% (12 crystals), and no electronic permittivity under 10 was compared with a measurement."}, "notes": ["The indices and the reflectance, at normal incidence, hold well below the gap and above the vibrations, and the polarisability is by Clausius and Mossotti's relation. A single permittivity is a mean over directions, and the single index and the reflectance follow from the mean electronic permittivity. The principal indices are listed lowest first, and the birefringence is their spread.", "Tensors have x along a and y in the plane of a and b, and a Born tensor is that of the atom at its site's listed position, with a row for each direction of the field. An element's sites are numbered in the structure's order.", "The listed frequencies are harmonic, at Γ and transverse, with each degenerate set given once. Stability away from Γ wasn't calculated.", "The remaining notes are on the crystal's structure and ground state.", "With spin–orbit coupling a gap in r²SCAN+rVV10 is usually too narrow, so it needn't be nearer the real one than the gap without."], "caution": "Some of these results are doubtful; see the notes after them.", "structure": {"cell": {"a": 4.53, "b": 7.454, "c": 12.251, "alpha": 76.01, "beta": 84.22, "gamma": 73.19}, "sites": [["Pb", "2i", 0.3413, 0.2267, 0.6415], ["Au", "1a", 0, 0, 0], ["I", "1b", 0, 0, 0.5], ["I", "2i", 0.0197, 0.8997, 0.8045], ["I", "2i", 0.2367, 0.2904, 0.9049], ["I", "2i", 0.3007, 0.4634, 0.3629]], "relaxed_in": "r²SCAN+rVV10", "starting_structure": "a calculated one from the Open Quantum Materials Database"}, "values": {"static_permittivity": 22.0, "electronic_permittivity": 7.84, "ionic_permittivity": 14.2, "refractive_index": 2.8, "principal_refractive_indices": [2.331, 2.646, 3.327], "birefringence": 0.996, "reflectance_below_the_gap": 0.224, "electronic_polarisability_Å3_per_formula_unit": 63.7, "static_permittivity_tensor": [[24.7, 1.6, -1.5], [1.6, 11.8, -2.1], [-1.5, -2.1, 29.5]], "electronic_permittivity_tensor": [[6.47, 0.72, -0.25], [0.72, 6.02, 0.5], [-0.25, 0.5, 11.0]], "born_charges_e": [{"site": "Pb", "mean": 3.92, "tensor": [[4.39, 0.05, -0.52], [0.21, 3.03, -0.34], [-0.29, -0.32, 4.34]]}, {"site": "Au", "mean": 0.83, "tensor": [[1.07, 0.29, 0.18], [0.46, 0.7, 0.06], [0.16, 0.5, 0.74]]}, {"site": "I1", "mean": -2.82, "tensor": [[-2.47, -0.04, -0.25], [-0.14, -2.05, -1.55], [-0.18, -0.96, -3.94]]}, {"site": "I2", "mean": -0.56, "tensor": [[-0.72, -0.09, 0.1], [-0.09, -0.57, 0.27], [-0.02, -0.29, -0.41]]}, {"site": "I3", "mean": -0.58, "tensor": [[-0.68, -0.08, 0.12], [-0.24, -0.25, 0.23], [0.1, 0.27, -0.82]]}, {"site": "I4", "mean": -1.78, "tensor": [[-2.29, 0, 0.33], [-0.04, -1.54, 0.58], [0.22, 0.57, -1.51]]}], "infrared_active_frequencies_cm-1": [25, 33, 45, 48, 50, 57, 63, 73, 79, 85, 90, 94, 107, 182, 185], "permittivity_that_each_adds": [1.89, 0.59, 5.73, 1.35, 1.98, 0.37, 0.13, 0.22, 1.01, 0.39, 0.19, 0.12, 0.19, 0.01, 0.01], "other_optical_frequencies_cm-1": [31, 33, 44, 49, 54, 67, 77, 88, 95, 106, 125, 142], "highest_polar_longitudinal_frequency_cm-1": 186}, "ground_state": {"method": "r²SCAN+rVV10", "program": "dft", "energy_above_hull_meV_per_atom": 0, "magnetic_order": "none"}, "notes_on_the_results": {"notes": ["The least direct gap is only 1.09 eV in r²SCAN+rVV10, whose gaps are usually too narrow, and spin–orbit coupling is left out, so the electronic permittivity and the figures that follow from it may be far off.", "Of the 14.2 that the ions add to the mean permittivity, 5.73 comes from the vibration at 45 cm⁻¹ (kinetic energy 54% Pb and 43% I), 1.98 from that at 50 cm⁻¹ (80% I and 16% Pb) and 1.89 from that at 25 cm⁻¹ (44% I, 35% Pb and 21% Au). The polar vibrations' mean frequency, weighted by what each adds and taken over inverse squares, is 42 cm⁻¹.", "The lowest optical vibration's kinetic energy is 44% I, 35% Pb and 21% Au, and the highest one's 54% Au and 46% I.", "The structure's symmetry forbids piezoelectricity.", "The remaining notes are on the crystal's structure and ground state.", "In our tests on compounds of Rh, Ir, Pd, Pt or Au with oxygen or a halogen, so narrow a gap in r²SCAN+rVV10 was typically 45 to 65% narrower than HSE06's, which may itself be too wide."]}, "run_times": {"this_property": ["r²SCAN+rVV10 finite-difference Γ-point phonons with their ground state (10 atoms, 64 k-points): 2.7 min on 16 vCPUs (AMD EPYC).", "r²SCAN DFPT permittivity and Born charges with their ground state (10 atoms, 64 k-points, 216-point k-mesh for the density and further k-points of its own for the field's response): 4.2 min on 16 vCPUs (AMD EPYC).", "Together these used 1.8 vCPU-hours."]}}